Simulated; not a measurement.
{"formula": "CrP4", "space_group": "C2/m", "property": "plasma frequency and Fermi velocity", "method": {"name": "r²SCAN", "program": "The DFT code and BoltzTraP2 26.3.1", "known_error": "In our tests on 28 metals, its plasma frequencies missed the measured ones by 13% in the median and were mostly too high, most of all in the magnets Fe and FeSn, at 1.7 and 2.6 times the measured."}, "notes": ["BoltzTraP2 interpolated the bands from 722 irreducible k-points. The sums over the Fermi surface are at 300 K, without spin–orbit coupling. The plasma frequency is Drude's, unscreened. All electrons are taken to have one mean free path λ, which isn't calculated. Correlations that make electrons heavier are left out.", "These are the figures of the magnetic order that is given, and can change much with that order.", "The remaining notes are on the crystal's structure and ground state.", "r²SCAN puts the magnetic metals Cr, Fe and Co too low in energy beside many of their compounds, so one that has been made can seem unstable, most of all where that element is among its competing phases.", "r²SCAN can give a metal moments that are too large, or that the real one lacks, and can choose the wrong order."], "caution": "The crystal's structure or ground state is in some doubt; see the notes after the results.", "structure": {"cell": {"a": 9.699, "b": 3.61, "c": 4.85, "beta": 107.51}, "sites": [["Cr", "2a", 0, 0, 0], ["P", "4i", 0.2287, 0, 0.3439], ["P", "4i", 0.4379, 0, 0.2635]], "relaxed_in": "r²SCAN", "starting_structure": "a calculated one from the Alexandria database"}, "values": {"plasma_frequency_eV": 2.79, "rms_fermi_velocity_1e5_m_per_s": 4.43, "resistivity_times_mean_free_path_1e-16_ohm_m2": 30.8, "lowest_plasma_frequency_eV": 1.45, "highest_plasma_frequency_eV": 3.52, "resistivity_times_mean_free_path_along_best_axis_1e-16_ohm_m2": 20.9, "resistivity_times_mean_free_path_along_worst_axis_1e-16_ohm_m2": 91.5}, "ground_state": {"method": "r²SCAN", "program": "dft", "energy_above_hull_meV_per_atom": 10, "magnetic_order": "antiferromagnetic", "kind_of_order_is_decided_in_this_method": false}, "notes_on_the_results": {"notes": ["The plasma frequency is 3.52 eV along b, 2.99 at 24° from [101] and 1.45 at 14° from [10−1], with a root mean square of 2.79. On their own k-mesh, these sums have 0.25 states per eV and atom at the Fermi level.", "The resistivity times λ is 20.9 × 10⁻¹⁶ Ω m² along b, 25.8 at 24° from [101] and 91.5 at 14° from [10−1], with a harmonic mean of 30.8.", "The remaining notes are on the crystal's structure and ground state.", "The crystal's relaxation began in space group P-1 with 10 atoms in the primitive cell, and ended within 0.03 Å of the higher symmetry of space group C2/m.", "The crystal lies 10 meV per atom above another structure of this formula, one built by analogy with a form of MnP₄, in space group C2/c.", "The magnetic order is undecided, since the lowest states are too close to rank with confidence.", "Against the structure on which the magnetic orders were first compared, the lowest one's relaxation strains the crystal by up to 3.1% and shifts atoms by up to 0.06 Å."]}, "run_times": {"this_property": ["r²SCAN single point with band energies, 3 runs (10 atoms, 560 k-points, spin-polarised): from 16 s (bands at 261 k-points) to 28 s (bands at 722 k-points) on 16 vCPUs (AMD EPYC), summing to 68 s.", "BoltzTraP2, band interpolation and Boltzmann transport, 2 runs (10 atoms, 6 bands): 3 s (261 irreducible k-points) and 4 s (722 irreducible k-points) on 4 vCPUs (AMD EPYC).", "Together these used 19 vCPU-minutes."]}}